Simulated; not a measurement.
{"formula": "Y2SiO5", "space_group": "P2_1/c", "property": "lattice thermal conductivity", "of": {"temperature_K": 600}, "method": {"name": "the phonons' Boltzmann equation with three-phonon, four-phonon and isotope scattering, and wave-like tunnelling between branches, on forces from r²SCAN", "program": "The DFT code, phono3py 4.13 and FourPhonon 1.3, with our own scripts for the force constants", "known_error": "In our test of r²SCAN near 300 K on 7 crystals with such strongly damped phonons, it was typically a factor of 1.4 from the measured value, and mostly too low."}, "notes": ["The crystal is taken as perfectly ordered, and any mixing of its elements on one kind of site, as in a solid solution, would usually lower the conductivity, and greatly if their masses differ widely.", "The conductivity is a mean over directions, for the perfect lattice as it is at 0 K, whether or not that survives to this temperature.", "The force constants were fitted to the forces in 70 randomly displaced supercells, with Born charges found by perturbation theory with r²SCAN.", "The strongest bonds set the cubic forces' share, which says little of a loosely held atom.", "The carriers' medians are weighted by the heat that each mode carries, and that of the free path needn't be the product of the other two. These medians follow whichever modes still carry the heat, so more scattering can raise them.", "Branches are counted from the lowest at each wavevector.", "The phonons' mesh has 175 wavevectors, and a listed mode's share of the heat is that of all its equivalent wavevectors together. The modes nearest Γ also stand for the longer waves that the mesh misses, so their shares, and those of the lowest frequencies, depend on the mesh.", "Tunnelling between branches is in the conductivity, and is left out of the shares of the heat and of the medians.", "The grains' walls are taken to scatter every phonon. The values by axis within one grain have the bulk crystal's tunnelling.", "An element's sites are numbered in the order in which the structure lists them.", "Wavevectors q are in the reciprocal axes of the conventional cell.", "The remaining notes are on the crystal's structure and ground state.", "The gap in r²SCAN is typically 20 to 30% too narrow, by our tests."], "caution": "Some of these results are doubtful; see the notes after them.", "values": {"conductivity_W_per_m_K": 1.8, "conductivity_by_axis_W_per_m_K": {"a": 1.6, "b": 1.9, "c": 1.9}, "isotopically_pure_conductivity_W_per_m_K": 1.8, "conductivity_in_100_nm_grains_W_per_m_K": 1.7, "conductivity_by_axis_within_one_100_nm_grain_W_per_m_K": {"a": 1.5, "b": 1.8, "c": 1.8}, "frequency_below_which_heat_is_carried_in_100_nm_grains_cm-1": {"50%": 81, "90%": 426}, "percent_of_heat_by_the_lowest_three_branches_in_100_nm_grains": 56, "lattice_thermal_diffusivity_mm2_per_s": 0.6, "isochoric_heat_capacity_MJ_per_m3_K": 2.99, "heat_carriers": {"median_free_path_nm": 4.7, "median_speed_km_per_s": 3.3, "median_lifetime_ps": 1.4, "percent_of_heat_capacity_that_carries_half_the_heat": 0.7}, "frequency_below_which_heat_is_carried_cm-1": {"50%": 74, "90%": 390}, "percent_of_heat_by_frequency_cm-1": {"0 to 100": 65, "100 to 200": 16, "200 to 300": 6, "300 to 400": 3, "400 to 500": 3, "500 to 600": 2, "over 600": 4}, "percent_of_heat_by_branch": {"1": 18, "2": 26, "3": 16, "4": 5, "5": 2, "6": 1, "7 to 96": 32}, "modes_that_carry_the_most_heat": [{"branch": 2, "at": "q = (0, 1/5, 0)", "equivalent_wavevectors": 2, "frequency_cm-1": 40, "speed_km_per_s": 4.0, "lifetime_ps": 10, "percent_of_heat": 4.5}, {"branch": 1, "at": "q = (1/5, 0, −1/7)", "equivalent_wavevectors": 2, "frequency_cm-1": 36, "speed_km_per_s": 3.9, "lifetime_ps": 11, "percent_of_heat": 3.4}, {"branch": 3, "at": "q = (1/5, 0, 0)", "equivalent_wavevectors": 2, "frequency_cm-1": 51, "speed_km_per_s": 6.2, "lifetime_ps": 4.0, "percent_of_heat": 3.1}, {"branch": 3, "at": "q = (0, 0, 1/7)", "equivalent_wavevectors": 2, "frequency_cm-1": 52, "speed_km_per_s": 6.8, "lifetime_ps": 3.5, "percent_of_heat": 3.0}, {"branch": 4, "at": "q = (1/5, 1/5, −1/7)", "equivalent_wavevectors": 4, "frequency_cm-1": 94, "speed_km_per_s": 6.0, "lifetime_ps": 2.0, "percent_of_heat": 2.9}, {"branch": 2, "at": "q = (1/5, 0, −1/7)", "equivalent_wavevectors": 2, "frequency_cm-1": 38, "speed_km_per_s": 4.0, "lifetime_ps": 8.5, "percent_of_heat": 2.8}, {"branch": 3, "at": "q = (1/5, 0, −1/7)", "equivalent_wavevectors": 2, "frequency_cm-1": 63, "speed_km_per_s": 6.5, "lifetime_ps": 2.7, "percent_of_heat": 2.3}, {"branch": 3, "at": "q = (0, 1/5, 0)", "equivalent_wavevectors": 2, "frequency_cm-1": 66, "speed_km_per_s": 6.3, "lifetime_ps": 2.0, "percent_of_heat": 2.3}], "heat_capacity_weighted_anharmonic_linewidth_percent_of_frequency": 5.3, "cubic_forces_at_classical_thermal_displacements_percent_of_harmonic": 18, "four_phonon_percent_of_heat_carrying_phonons_scattering": 15, "tunnelling_percent_of_conductivity": 47}, "structure": {"cell": {"a": 9.051, "b": 6.872, "c": 6.689, "beta": 106.13}, "sites": [["Y", "4e", 0.0268, 0.1253, 0.2325], ["Y", "4e", 0.3763, 0.1394, 0.0621], ["Si", "4e", 0.2995, 0.5884, 0.0277], ["O", "4e", 0.1153, 0.6352, 0.9922], ["O", "4e", 0.1139, 0.119, 0.94], ["O", "4e", 0.292, 0.0713, 0.3404], ["O", "4e", 0.3747, 0.0487, 0.728], ["O", "4e", 0.3961, 0.7188, 0.5216]], "relaxed_in": "r²SCAN", "starting_structure": "a calculated one from the Open Quantum Materials Database"}, "ground_state": {"method": "r²SCAN", "program": "dft", "energy_above_hull_meV_per_atom": 12, "magnetic_order": "none"}, "notes_on_the_results": {"notes": ["The conductivity would be 10% higher without four-phonon scattering, and unchanged in the relaxation-time approximation.", "Our own correction for the longest sound waves, which phono3py's mesh samples poorly, gives 9% of the conductivity.", "Tunnelling isn't calculated again for the mean values without four-phonon scattering, with one isotope of each element and in grains, but is held at 0.84 W/(m K).", "By the fitted force constants, the lowest optical mode at Γ is 72 cm⁻¹, with 61% of its kinetic energy on O (33% on O5 and 26% on O4), 28% on Y (26% on Y2) and 11% on Si; and the lowest mode of the waves that double the cell, at q = (1/2, 0, 0), is 49 cm⁻¹, moving the atoms mostly along b, with 45% of its kinetic energy on O (18% on O5 and 17% on O4), 45% on Y (25% on Y1 and 20% on Y2) and 10% on Si.", "At 600 K its phonons are strongly damped. Heat then also shifts their frequencies, which is left out, and can change the value by a third or more.", "A separate calculation of its harmonic spectrum, by frozen waves, found no imaginary mode at its own wavevectors.", "The remaining notes are on the crystal's structure and ground state.", "The crystal lies 12 meV per atom above another structure of this formula, a measured one (COD 1542007) in space group C2/c."]}, "run_times": {"this_property": ["Drawing of randomly displaced supercells: 4 s on 4 vCPUs (Intel Xeon).", "r²SCAN single point, 74 runs: from 10 s (160 atoms, 1 k-point) to 59 s (160 atoms, 6 k-points) on 16 vCPUs (AMD EPYC), summing to 27 min.", "r²SCAN DFPT permittivity and Born charges with their ground state (32 atoms, 24 k-points, further k-points of its own for the field's response): 18 s on 16 vCPUs (AMD EPYC).", "phono3py and FourPhonon, phonon Boltzmann transport with three-phonon scattering and randomly sampled four-phonon processes, after a fit of force constants to given forces (32 atoms, 175 three-phonon q-points): 8.6 min on 16 vCPUs (Intel Xeon).", "Together these used 9.6 vCPU-hours."]}}